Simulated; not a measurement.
{"material": "amorphous Hf₇₅Sr₂₅ oxynitride with 18% N", "family": "amorphous high-κ oxides", "design": {"base": "Hf", "second": "Sr", "second_percent": 25, "third": null, "third_percent": 0, "fourth": null, "fourth_percent": 0, "nitrogen": 18}, "nominal_atomic_percent": {"Hf": 28.79, "N": 11.09, "O": 50.53, "Sr": 9.6}, "method": "One cell of this glass, which learned potentials quenched from the melt and DFT then relaxed. One cell's values scatter about the glass's. Springs kept the hot anions from pairing. So fast a quench leaves more disorder than a real glass has, and the composition may really crystallise or unmix. VASP then calculated the cells in r²SCAN+rVV10 at one k-point, without spin. A cell counts as relaxed if no force is over 0.15 eV/Å. A learned potential proposes how the ions follow a strain or a field, and directions in which it slides are pinned. That can leave one cell's modulus a fifth too high. The moduli are Voigt's averages, an upper bound. Neighbours are counted within 1.32 times the cation's usual distance to its three nearest anions, and their means are over the cations. The mean bond length averages each kind of bond's median. The formation energy is from the elements' crystals and molecules, whose runs had their own cutoff and k-meshes, with no correction. The electrons' responses are plain r²SCAN's. The spectrum is of independent electrons on a finer mesh, with the empty bands raised by HSE06's shift. Tauc's line is fitted where α is 30,000 to 200,000 per cm, and no gap is given where it ends well below the cells' lowest transitions. The index is at 633 nm, from ε∞ in a finite field, with that spectrum's dispersion.", "check_against_measurements": {"summary": "Against measurements on dense films and bulk glasses of oxides and oxynitrides, this method's mean error, and its root-mean-square error in a change, were: density 1% low and 5% (45 cases); Young's modulus 18% low and 21% (29 cases); index 1% high and 3% (34 cases); dielectric constant κ 3% low and 37% (76 cases); Tauc gap 13% low and 23% (31 cases, and 1 with no value). Over amorphous materials of all sorts, they were 1% high and 2% for 50 bond lengths, and 1% high and 13% for 53 coordination numbers. No formation energy or thermal conductivity was compared.", "properties": {"density": {"bar": "met", "least_change_taken_as_resolved": "12%"}, "Young's modulus": {"bar": "missed, with an error in a change of 21% (23% among films), against a bar of 11% and 64% for predicting no change", "least_change_taken_as_resolved": "26%"}, "refractive index": {"bar": "missed, with an error in a change of 4.1% among films, against a bar of 3.5% and 19% for predicting no change", "least_change_taken_as_resolved": "7%"}, "dielectric constant κ": {"bar": "missed, with an error in a change of 37% (45% among films), against a bar of 15% and 90% for predicting no change", "least_change_taken_as_resolved": "57%"}, "Tauc gap": {"bar": "missed, with an error in a change of 23%, against a bar of 9% and 39% for predicting no change", "least_change_taken_as_resolved": "26%"}, "mean bond length": {"bar": "missed, with an error in a change of 2.7% among films, against a bar of 2% and 22% for predicting no change", "least_change_taken_as_resolved": "4%"}, "mean coordination number": {"bar": "missed, with an error in a change of 13% (15% among films), against a bar of 10% and 69% for predicting no change", "least_change_taken_as_resolved": "17%"}}}, "atoms_in_the_cell": {"Hf": 30, "N": 12, "O": 52, "Sr": 10}, "density_g_per_cm3": 8.174, "youngs_modulus_gpa": 123.944, "mean_coordination": 6.0, "mean_bond_length_angstrom": 2.245, "formation_energy_ev_per_atom": -3.237, "static_dielectric_constant": 16.913, "refractive_index": 2.123, "tauc_gap_ev": 4.034, "bulk_modulus_gpa": 100.745, "shear_modulus_gpa": 47.857, "electronic_dielectric_constant": 4.315, "hse06_gap_between_levels_at_gamma_ev": 3.732, "failures": [], "structure_from_the_learned_potential": {"cubic_cell_side_angstrom": 11.378, "positions_angstrom": {"Hf": [[1.599, 2.159, 4.519], [4.692, 0.566, 8.863], [0.349, 7.75, 6.317], [4.079, 4.047, 3.526], [10.326, 10.403, 11.377], [4.342, 0.674, 2.988], [9.272, 1.816, 5.004], [8.526, 7.593, 7.134], [6.824, 3.122, 1.967], [11.08, 7.18, 1.302], [2.874, 7.309, 3.515], [1.682, 10.508, 1.966], [11.156, 10.697, 6.651], [1.45, 4.42, 1.154], [7.678, 7.546, 10.352], [7.853, 6.718, 2.022], [7.448, 0.032, 3.097], [7.293, 4.771, 8.265], [0.907, 1.718, 10.618], [7.208, 0.795, 11.085], [1.678, 1.766, 7.693], [7.472, 5.062, 4.777], [3.719, 4.206, 7.1], [6.162, 8.692, 4.329], [4.23, 1.907, 0.349], [2.103, 6.569, 9.634], [9.727, 1.721, 8.68], [10.624, 7.884, 9.293], [2.02, 9.974, 8.963], [9.976, 9.416, 3.388]], "N": [[9.11, 6.514, 8.822], [11.023, 2.54, 4.233], [5.455, 10.637, 3.812], [6.018, 1.0, 1.654], [4.733, 3.363, 1.619], [10.092, 9.002, 7.454], [3.872, 2.104, 4.369], [6.555, 7.705, 0.691], [9.807, 0.861, 6.817], [0.317, 2.699, 8.849], [0.703, 6.838, 8.119], [11.19, 9.383, 1.712]], "O": [[4.046, 4.98, 5.367], [9.204, 9.047, 10.408], [3.606, 2.255, 7.92], [8.723, 5.063, 3.367], [7.882, 9.367, 3.237], [8.864, 3.572, 8.719], [8.569, 11.17, 0.931], [3.853, 10.151, 8.153], [7.099, 8.392, 8.593], [10.353, 0.841, 10.408], [7.603, 0.485, 5.072], [7.993, 0.844, 9.243], [11.216, 9.417, 4.953], [3.46, 5.745, 8.311], [5.578, 0.381, 7.184], [0.406, 9.508, 10.165], [0.039, 3.15, 0.309], [1.402, 0.675, 5.984], [7.187, 4.98, 1.246], [6.762, 6.82, 3.819], [6.156, 3.891, 3.887], [10.026, 6.587, 5.956], [2.57, 5.391, 11.178], [9.649, 0.018, 3.547], [7.052, 8.72, 6.034], [0.605, 0.336, 0.773], [5.694, 3.897, 7.502], [4.244, 8.235, 4.905], [6.583, 5.779, 9.77], [4.022, 5.966, 2.713], [7.247, 6.004, 6.663], [8.109, 2.085, 3.165], [3.4, 0.105, 1.169], [1.494, 6.887, 4.949], [2.441, 2.734, 0.138], [0.334, 6.875, 10.765], [1.798, 3.353, 6.325], [10.947, 5.135, 1.547], [3.008, 8.297, 9.891], [2.905, 8.945, 2.295], [5.722, 10.901, 10.31], [1.997, 3.781, 3.032], [2.629, 0.576, 9.695], [1.402, 6.591, 2.22], [5.46, 2.064, 10.207], [8.027, 2.545, 0.383], [2.088, 0.27, 3.49], [9.748, 7.423, 2.894], [8.329, 3.471, 5.806], [9.152, 6.81, 0.393], [1.542, 9.374, 7.048], [0.623, 0.037, 8.347]], "Sr": [[7.671, 10.708, 7.363], [6.01, 2.131, 5.755], [3.476, 10.543, 5.734], [10.14, 1.827, 1.869], [4.999, 5.618, 0.367], [10.798, 4.722, 7.516], [9.37, 4.506, 11.101], [4.741, 9.385, 0.491], [11.056, 5.216, 3.959], [4.94, 7.801, 7.662]]}}, "structure_relaxed_by_dft": {"cubic_cell_side_angstrom": 11.368, "positions_angstrom": {"Hf": [[1.615, 2.158, 4.518], [4.679, 0.585, 8.861], [0.344, 7.748, 6.306], [4.085, 4.049, 3.507], [10.313, 10.399, 11.364], [4.314, 0.634, 2.991], [9.265, 1.801, 4.994], [8.518, 7.587, 7.106], [6.84, 3.151, 1.979], [11.076, 7.168, 1.308], [2.871, 7.283, 3.526], [1.672, 10.499, 1.972], [11.155, 10.697, 6.611], [1.456, 4.427, 1.172], [7.664, 7.547, 10.333], [7.859, 6.719, 2.014], [7.434, 0.026, 3.098], [7.307, 4.788, 8.254], [0.917, 1.728, 10.639], [7.206, 0.795, 11.1], [1.676, 1.763, 7.692], [7.465, 5.058, 4.772], [3.718, 4.207, 7.1], [6.159, 8.67, 4.311], [4.252, 1.897, 0.367], [2.111, 6.568, 9.635], [9.713, 1.712, 8.686], [10.61, 7.878, 9.292], [2.004, 9.968, 8.935], [9.964, 9.407, 3.377]], "N": [[9.083, 6.496, 8.808], [11.022, 2.536, 4.213], [5.455, 10.614, 3.807], [5.993, 1.019, 1.661], [4.751, 3.395, 1.607], [10.102, 8.99, 7.436], [3.872, 2.091, 4.357], [6.548, 7.71, 0.688], [9.8, 0.868, 6.816], [0.321, 2.708, 8.851], [0.706, 6.845, 8.117], [11.178, 9.363, 1.702]], "O": [[4.045, 4.974, 5.361], [9.187, 9.054, 10.385], [3.626, 2.24, 7.885], [8.693, 5.028, 3.324], [7.875, 9.349, 3.239], [8.849, 3.555, 8.722], [8.559, 11.162, 0.957], [3.844, 10.162, 8.148], [7.082, 8.394, 8.578], [10.354, 0.844, 10.405], [7.595, 0.482, 5.077], [7.989, 0.82, 9.253], [11.22, 9.405, 4.925], [3.464, 5.747, 8.315], [5.586, 0.374, 7.19], [0.402, 9.511, 10.157], [0.039, 3.17, 0.31], [1.414, 0.67, 5.975], [7.194, 4.989, 1.217], [6.764, 6.802, 3.806], [6.147, 3.885, 3.892], [10.008, 6.588, 5.941], [2.572, 5.377, 11.167], [9.64, 0.017, 3.572], [7.047, 8.706, 6.018], [0.584, 0.347, 0.796], [5.697, 3.919, 7.489], [4.241, 8.216, 4.914], [6.57, 5.783, 9.757], [4.036, 5.967, 2.702], [7.225, 6.011, 6.642], [8.095, 2.07, 3.169], [3.379, 0.079, 1.159], [1.476, 6.86, 4.935], [2.444, 2.714, 0.211], [0.333, 6.864, 10.754], [1.802, 3.351, 6.326], [10.923, 5.13, 1.559], [3.002, 8.308, 9.899], [2.887, 8.934, 2.338], [5.675, 10.93, 10.357], [2.003, 3.783, 3.05], [2.613, 0.602, 9.673], [1.422, 6.55, 2.198], [5.455, 2.088, 10.199], [8.036, 2.543, 0.393], [2.099, 0.259, 3.503], [9.747, 7.407, 2.904], [8.344, 3.48, 5.798], [9.151, 6.827, 0.386], [1.549, 9.367, 7.016], [0.616, 0.029, 8.322]], "Sr": [[7.668, 10.688, 7.359], [5.998, 2.134, 5.773], [3.488, 10.529, 5.735], [10.127, 1.842, 1.871], [5.0, 5.601, 0.33], [10.801, 4.7, 7.508], [9.363, 4.511, 11.083], [4.675, 9.325, 0.448], [11.029, 5.195, 3.958], [4.938, 7.788, 7.594]]}}, "run_times": ["melt and quench on the learned potential PET-MAD-S 1.6 (with VASP's single points, to correct its pressure), 6 runs (97 to 104 atoms): 8,980 to 10,650 s each on 4 vCPUs (AMD EPYC).", "r²SCAN+rVV10 relaxation in VASP, 6 runs (97 to 104 atoms): 479 to 1,844 s each on 16 vCPUs (AMD EPYC, Intel Xeon).", "r²SCAN response to a field in VASP, 4 runs (97 to 104 atoms): 1,674 to 2,754 s each on 16 vCPUs (AMD EPYC).", "r²SCAN+rVV10 force constants in VASP, 4 runs (97 to 104 atoms): 634 to 1,679 s each on 16 vCPUs (AMD EPYC, Intel Xeon).", "r²SCAN+rVV10 elastic constants in VASP, 6 runs (97 to 104 atoms): 720 to 1,895 s each on 16 vCPUs (AMD EPYC, Intel Xeon).", "HSE06 levels in VASP, 4 runs (97 to 104 atoms): 220 to 410 s each on 16 vCPUs (AMD EPYC, Intel Xeon).", "r²SCAN optical spectrum in VASP, 4 runs (97 to 104 atoms): 808 to 1,064 s each on 16 vCPUs (AMD EPYC, Intel Xeon)."]}